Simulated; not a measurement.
{"series": "A free film of Hf0.5Zr0.5O2 with faces that come from the fluorite cube's {100}, 2 layers of cations thick, at its crystal's own lattice, with 2 × (O replaced by 2 F) on each face of the cell", "what_changes": "the phase and its face", "about": "These values are gathered from the members' own records, and the series may have further members that aren't given here. A pair of members is compared in the methods that have both. The methods disagree on it if two put it in opposite orders, each by more than any stated margin, and it's otherwise too close to tell if one is within that margin. Signs are counted likewise. A percentage is null where the mean size is within the margin. Agreement between methods doesn't show that they're right.", "quantities": [{"quantity": "the mean surface energy of its two faces, against free HF and H2O at 0 K, in J/m²", "methods_and_checks": ["Single points, in VASP unless another code is named, on r²SCAN+rVV10 structures that the learned potential PET-MAD searched, at 0 K with static nuclei. One-shot HSE06 is HSE06's energy and levels on r²SCAN+rVV10's orbitals, without self-consistency. It hasn't been checked against measurements. A search with twice the effort, from another seed, found a lower form, by over 0.02 J/m², in 3 of 34 films with an ending or moved ions that keep their phase. The largest gain was 0.09 J/m², or 8% of their mean surface energy. The records give the forms so found, but a film with no such start may have missed as much."], "members": [{"member": "monoclinic (P2₁/c), (001)", "note": "The bare film that its change counts from is only metastable, 0.45 J/m² over one that has left the phase, in r²SCAN+rVV10.", "r²SCAN+rVV10": -0.999, "r²SCAN": -1.125, "PBEsol": -0.926, "LDA": -1.04, "one-shot HSE06": -0.996, "HSE06": -1.001}, {"member": "polar orthorhombic (Pca2₁), (001)", "note": "It has left its phase, as it was cut."}, {"member": "polar orthorhombic (Pca2₁), (010)", "note": "A film that we count as having left this phase is 0.13 J/m² lower in r²SCAN+rVV10. Any faces with which it leaves its phase are passed over, so its faces needn't be those that it has at other thicknesses. It lies on another cut of the crystal than the one that breaks the fewest bonds, on which it ended higher or left its phase. Like films may lie on either cut, and a difference between them can be mainly due to that. The bare film that its change counts from lies on another cut of the crystal, so that change includes rearranging the film from one cut to the other. The bare film that its change counts from is only metastable, 0.45 J/m² over one that has left the phase, in r²SCAN+rVV10. It's so thin that its middle lacks one of the crystal's sorts of anion, so our marks don't show whether it keeps the crystal's polarisation, and no shift is given.", "r²SCAN+rVV10": -1.317, "r²SCAN": -1.446, "PBEsol": -1.195, "LDA": -1.35, "one-shot HSE06": -1.293, "HSE06": -1.296}, {"member": "polar orthorhombic (Pca2₁), (100)", "note": "A film that we count as having left this phase is 0.23 J/m² lower in r²SCAN+rVV10. Any faces with which it leaves its phase are passed over, so its faces needn't be those that it has at other thicknesses. Its polar shift is only rough, and can be off by up to 40% of the crystal's. It's taken from its middle cations' bonded anions alone, as the film is too thin or too rearranged for their whole cages.", "r²SCAN+rVV10": -1.106, "r²SCAN": -1.238, "PBEsol": -1.026, "LDA": -1.155, "one-shot HSE06": -1.089, "HSE06": -1.094}, {"member": "tetragonal (P4₂/nmc), (001)", "note": "It has left its phase, as it was cut."}, {"member": "tetragonal (P4₂/nmc), (110)", "note": "It has left its phase, as it was cut."}], "agreement": {"margin": 0.02, "all methods": {"on_each_member's_sign": {"agree": 3, "disagree": 0}, "on_each_pair's_order": {"agree": 3, "disagree": 0}}, "r²SCAN against r²SCAN+rVV10": {"on_each_member's_sign": {"agree": 3, "disagree": 0}, "on_each_pair's_order": {"agree": 3, "disagree": 0}, "mean_difference": -0.129, "mean_absolute_difference_as_percent_of_the_mean_size": 11.3, "mean_absolute_difference_in_changes_between_members_as_percent_of_their_mean_size": 1.9}, "PBEsol against r²SCAN+rVV10": {"on_each_member's_sign": {"agree": 3, "disagree": 0}, "on_each_pair's_order": {"agree": 3, "disagree": 0}, "mean_difference": 0.0917, "mean_absolute_difference_as_percent_of_the_mean_size": 8.0, "mean_absolute_difference_in_changes_between_members_as_percent_of_their_mean_size": 15.4}, "LDA against r²SCAN+rVV10": {"on_each_member's_sign": {"agree": 3, "disagree": 0}, "on_each_pair's_order": {"agree": 3, "disagree": 0}, "mean_difference": -0.041, "mean_absolute_difference_as_percent_of_the_mean_size": 3.6, "mean_absolute_difference_in_changes_between_members_as_percent_of_their_mean_size": 5.0}, "one-shot HSE06 against r²SCAN+rVV10": {"on_each_member's_sign": {"agree": 3, "disagree": 0}, "on_each_pair's_order": {"agree": 3, "disagree": 0}, "mean_difference": 0.0147, "mean_absolute_difference_as_percent_of_the_mean_size": 1.3, "mean_absolute_difference_in_changes_between_members_as_percent_of_their_mean_size": 6.6}, "HSE06 against r²SCAN+rVV10": {"on_each_member's_sign": {"agree": 3, "disagree": 0}, "on_each_pair's_order": {"agree": 3, "disagree": 0}, "mean_difference": 0.0103, "mean_absolute_difference_as_percent_of_the_mean_size": 1.0, "mean_absolute_difference_in_changes_between_members_as_percent_of_their_mean_size": 7.2}}}, {"quantity": "the film's energy over the compound's usual crystal, against free HF and H2O at 0 K, in meV per cation", "methods_and_checks": ["Single points, in VASP unless another code is named, on r²SCAN+rVV10 structures that the learned potential PET-MAD searched, at 0 K with static nuclei. One-shot HSE06 is HSE06's energy and levels on r²SCAN+rVV10's orbitals, without self-consistency. It hasn't been checked against measurements. A search with twice the effort, from another seed, found a lower form, by over 0.02 J/m², in 3 of 34 films with an ending or moved ions that keep their phase. The largest gain was 0.09 J/m², or 8% of their mean surface energy. The records give the forms so found, but a film with no such start may have missed as much."], "members": [{"member": "monoclinic (P2₁/c), (001)", "note": "The bare film that its change counts from is only metastable, 0.45 J/m² over one that has left the phase, in r²SCAN+rVV10.", "r²SCAN+rVV10": -829.1, "r²SCAN": -933.9, "PBEsol": -768.3, "LDA": -863.1, "one-shot HSE06": -826.6, "HSE06": -831.1}, {"member": "polar orthorhombic (Pca2₁), (001)", "note": "It has left its phase, as it was cut.", "r²SCAN+rVV10": -1157.0, "r²SCAN": -1253.9, "PBEsol": -1052.2, "LDA": -1200.2, "one-shot HSE06": -1136.6, "HSE06": -1139.4}, {"member": "polar orthorhombic (Pca2₁), (010)", "note": "A film that we count as having left this phase is 0.13 J/m² lower in r²SCAN+rVV10. Any faces with which it leaves its phase are passed over, so its faces needn't be those that it has at other thicknesses. It lies on another cut of the crystal than the one that breaks the fewest bonds, on which it ended higher or left its phase. Like films may lie on either cut, and a difference between them can be mainly due to that. The bare film that its change counts from lies on another cut of the crystal, so that change includes rearranging the film from one cut to the other. The bare film that its change counts from is only metastable, 0.45 J/m² over one that has left the phase, in r²SCAN+rVV10. It's so thin that its middle lacks one of the crystal's sorts of anion, so our marks don't show whether it keeps the crystal's polarisation, and no shift is given.", "r²SCAN+rVV10": -1053.2, "r²SCAN": -1144.0, "PBEsol": -935.1, "LDA": -1076.0, "one-shot HSE06": -1005.6, "HSE06": -1008.1}, {"member": "polar orthorhombic (Pca2₁), (100)", "note": "A film that we count as having left this phase is 0.23 J/m² lower in r²SCAN+rVV10. Any faces with which it leaves its phase are passed over, so its faces needn't be those that it has at other thicknesses. Its polar shift is only rough, and can be off by up to 40% of the crystal's. It's taken from its middle cations' bonded anions alone, as the film is too thin or too rearranged for their whole cages.", "r²SCAN+rVV10": -841.3, "r²SCAN": -930.4, "PBEsol": -761.1, "LDA": -875.6, "one-shot HSE06": -800.2, "HSE06": -803.9}, {"member": "tetragonal (P4₂/nmc), (001)", "note": "It has left its phase, as it was cut.", "r²SCAN+rVV10": -1023.7, "r²SCAN": -1103.0, "PBEsol": -905.0, "LDA": -1078.7, "one-shot HSE06": -958.6, "HSE06": -961.2}, {"member": "tetragonal (P4₂/nmc), (110)", "note": "It has left its phase, as it was cut.", "r²SCAN+rVV10": -1137.6, "r²SCAN": -1231.9, "PBEsol": -1034.0, "LDA": -1190.6, "one-shot HSE06": -1114.1, "HSE06": -1117.1}], "agreement": {"margin": 3.0, "all methods": {"on_each_member's_sign": {"agree": 6, "disagree": 0}, "on_each_pair's_order": {"agree": 13, "disagree": 1, "too_close_to_tell": 1}}, "r²SCAN against r²SCAN+rVV10": {"on_each_member's_sign": {"agree": 6, "disagree": 0}, "on_each_pair's_order": {"agree": 14, "disagree": 1}, "mean_difference": -92.5, "mean_absolute_difference_as_percent_of_the_mean_size": 9.2, "mean_absolute_difference_in_changes_between_members_as_percent_of_their_mean_size": 6.0}, "PBEsol against r²SCAN+rVV10": {"on_each_member's_sign": {"agree": 6, "disagree": 0}, "on_each_pair's_order": {"agree": 14, "disagree": 1}, "mean_difference": 97.7, "mean_absolute_difference_as_percent_of_the_mean_size": 9.7, "mean_absolute_difference_in_changes_between_members_as_percent_of_their_mean_size": 15.8}, "LDA against r²SCAN+rVV10": {"on_each_member's_sign": {"agree": 6, "disagree": 0}, "on_each_pair's_order": {"agree": 14, "disagree": 0, "too_close_to_tell": 1}, "mean_difference": -40.4, "mean_absolute_difference_as_percent_of_the_mean_size": 4.0, "mean_absolute_difference_in_changes_between_members_as_percent_of_their_mean_size": 8.9}, "one-shot HSE06 against r²SCAN+rVV10": {"on_each_member's_sign": {"agree": 6, "disagree": 0}, "on_each_pair's_order": {"agree": 14, "disagree": 1}, "mean_difference": 33.4, "mean_absolute_difference_as_percent_of_the_mean_size": 3.3, "mean_absolute_difference_in_changes_between_members_as_percent_of_their_mean_size": 16.1}, "HSE06 against r²SCAN+rVV10": {"on_each_member's_sign": {"agree": 6, "disagree": 0}, "on_each_pair's_order": {"agree": 14, "disagree": 1}, "mean_difference": 30.2, "mean_absolute_difference_as_percent_of_the_mean_size": 3.1, "mean_absolute_difference_in_changes_between_members_as_percent_of_their_mean_size": 16.5}}}, {"quantity": "the film's gap, in eV", "methods_and_checks": ["Single points, in VASP unless another code is named, on r²SCAN+rVV10 structures that the learned potential PET-MAD searched, at 0 K with static nuclei. One-shot HSE06 is HSE06's energy and levels on r²SCAN+rVV10's orbitals, without self-consistency. The crystals' ionisation energies in HSE06, one-shot or self-consistent, against 9 from photoemission on oxides and GaN: 7% off on average (our mark is 10%), and 3 are too large in size; the changes between them are 71% off (mark 50%), and 24 of 27 go the right way. This missed our marks. A search with twice the effort, from another seed, found a lower form, by over 0.02 J/m², in 3 of 34 films with an ending or moved ions that keep their phase. The largest gain was 0.09 J/m², or 8% of their mean surface energy. The records give the forms so found, but a film with no such start may have missed as much. One-shot gaps are wider than self-consistent ones by 10% in TiO2, 32% in CeO2, and within 5% of them in our other compounds that had both."], "members": [{"member": "monoclinic (P2₁/c), (001)", "note": "The bare film that its change counts from is only metastable, 0.45 J/m² over one that has left the phase, in r²SCAN+rVV10.", "r²SCAN+rVV10": 5.32, "one-shot HSE06": 6.61, "HSE06": 6.53}, {"member": "polar orthorhombic (Pca2₁), (001)", "note": "It has left its phase, as it was cut.", "r²SCAN+rVV10": 4.79, "one-shot HSE06": 6.07, "HSE06": 5.98}, {"member": "polar orthorhombic (Pca2₁), (010)", "note": "A film that we count as having left this phase is 0.13 J/m² lower in r²SCAN+rVV10. Any faces with which it leaves its phase are passed over, so its faces needn't be those that it has at other thicknesses. It lies on another cut of the crystal than the one that breaks the fewest bonds, on which it ended higher or left its phase. Like films may lie on either cut, and a difference between them can be mainly due to that. The bare film that its change counts from lies on another cut of the crystal, so that change includes rearranging the film from one cut to the other. The bare film that its change counts from is only metastable, 0.45 J/m² over one that has left the phase, in r²SCAN+rVV10. It's so thin that its middle lacks one of the crystal's sorts of anion, so our marks don't show whether it keeps the crystal's polarisation, and no shift is given.", "r²SCAN+rVV10": 4.87, "one-shot HSE06": 6.18, "HSE06": 6.09}, {"member": "polar orthorhombic (Pca2₁), (100)", "note": "A film that we count as having left this phase is 0.23 J/m² lower in r²SCAN+rVV10. Any faces with which it leaves its phase are passed over, so its faces needn't be those that it has at other thicknesses. Its polar shift is only rough, and can be off by up to 40% of the crystal's. It's taken from its middle cations' bonded anions alone, as the film is too thin or too rearranged for their whole cages.", "r²SCAN+rVV10": 5.03, "one-shot HSE06": 6.32, "HSE06": 6.24}, {"member": "tetragonal (P4₂/nmc), (001)", "note": "It has left its phase, as it was cut.", "r²SCAN+rVV10": 4.84, "one-shot HSE06": 6.15, "HSE06": 6.07}, {"member": "tetragonal (P4₂/nmc), (110)", "note": "It has left its phase, as it was cut.", "r²SCAN+rVV10": 4.69, "one-shot HSE06": 5.97, "HSE06": 5.88}], "agreement": {"margin": 0.05, "all methods": {"on_each_member's_sign": {"agree": 6, "disagree": 0}, "on_each_pair's_order": {"agree": 13, "disagree": 0, "too_close_to_tell": 2}}, "one-shot HSE06 against r²SCAN+rVV10": {"on_each_member's_sign": {"agree": 6, "disagree": 0}, "on_each_pair's_order": {"agree": 13, "disagree": 0, "too_close_to_tell": 2}, "mean_difference": 1.29, "mean_absolute_difference_as_percent_of_the_mean_size": 26.3, "mean_absolute_difference_in_changes_between_members_as_percent_of_their_mean_size": 6.2}, "HSE06 against r²SCAN+rVV10": {"on_each_member's_sign": {"agree": 6, "disagree": 0}, "on_each_pair's_order": {"agree": 13, "disagree": 0, "too_close_to_tell": 2}, "mean_difference": 1.21, "mean_absolute_difference_as_percent_of_the_mean_size": 24.5, "mean_absolute_difference_in_changes_between_members_as_percent_of_their_mean_size": 7.4}}}, {"quantity": "the crystal's ionisation energy through the film's faces, as their mean, in eV", "methods_and_checks": ["Single points, in VASP unless another code is named, on r²SCAN+rVV10 structures that the learned potential PET-MAD searched, at 0 K with static nuclei. One-shot HSE06 is HSE06's energy and levels on r²SCAN+rVV10's orbitals, without self-consistency. The crystals' ionisation energies in HSE06, one-shot or self-consistent, against 9 from photoemission on oxides and GaN: 7% off on average (our mark is 10%), and 3 are too large in size; the changes between them are 71% off (mark 50%), and 24 of 27 go the right way. This missed our marks. A search with twice the effort, from another seed, found a lower form, by over 0.02 J/m², in 3 of 34 films with an ending or moved ions that keep their phase. The largest gain was 0.09 J/m², or 8% of their mean surface energy. The records give the forms so found, but a film with no such start may have missed as much. One-shot gaps are wider than self-consistent ones by 10% in TiO2, 32% in CeO2, and within 5% of them in our other compounds that had both."], "members": [{"member": "monoclinic (P2₁/c), (001)", "note": "The bare film that its change counts from is only metastable, 0.45 J/m² over one that has left the phase, in r²SCAN+rVV10.", "r²SCAN+rVV10": 9.63, "one-shot HSE06": 10.36, "HSE06": 10.48}, {"member": "polar orthorhombic (Pca2₁), (001)", "note": "It has left its phase, as it was cut."}, {"member": "polar orthorhombic (Pca2₁), (010)", "note": "A film that we count as having left this phase is 0.13 J/m² lower in r²SCAN+rVV10. Any faces with which it leaves its phase are passed over, so its faces needn't be those that it has at other thicknesses. It lies on another cut of the crystal than the one that breaks the fewest bonds, on which it ended higher or left its phase. Like films may lie on either cut, and a difference between them can be mainly due to that. The bare film that its change counts from lies on another cut of the crystal, so that change includes rearranging the film from one cut to the other. The bare film that its change counts from is only metastable, 0.45 J/m² over one that has left the phase, in r²SCAN+rVV10. It's so thin that its middle lacks one of the crystal's sorts of anion, so our marks don't show whether it keeps the crystal's polarisation, and no shift is given.", "r²SCAN+rVV10": 8.59, "one-shot HSE06": 9.34, "HSE06": 9.4}, {"member": "polar orthorhombic (Pca2₁), (100)", "note": "A film that we count as having left this phase is 0.23 J/m² lower in r²SCAN+rVV10. Any faces with which it leaves its phase are passed over, so its faces needn't be those that it has at other thicknesses. Its polar shift is only rough, and can be off by up to 40% of the crystal's. It's taken from its middle cations' bonded anions alone, as the film is too thin or too rearranged for their whole cages.", "r²SCAN+rVV10": 9.64, "one-shot HSE06": 10.39, "HSE06": 10.52}, {"member": "tetragonal (P4₂/nmc), (001)", "note": "It has left its phase, as it was cut."}, {"member": "tetragonal (P4₂/nmc), (110)", "note": "It has left its phase, as it was cut."}], "agreement": {"margin": 0.05, "all methods": {"on_each_member's_sign": {"agree": 3, "disagree": 0}, "on_each_pair's_order": {"agree": 2, "disagree": 0, "too_close_to_tell": 1}}, "one-shot HSE06 against r²SCAN+rVV10": {"on_each_member's_sign": {"agree": 3, "disagree": 0}, "on_each_pair's_order": {"agree": 2, "disagree": 0, "too_close_to_tell": 1}, "mean_difference": 0.743, "mean_absolute_difference_as_percent_of_the_mean_size": 8.0, "mean_absolute_difference_in_changes_between_members_as_percent_of_their_mean_size": 1.9}, "HSE06 against r²SCAN+rVV10": {"on_each_member's_sign": {"agree": 3, "disagree": 0}, "on_each_pair's_order": {"agree": 2, "disagree": 0, "too_close_to_tell": 1}, "mean_difference": 0.847, "mean_absolute_difference_as_percent_of_the_mean_size": 9.1, "mean_absolute_difference_in_changes_between_members_as_percent_of_their_mean_size": 6.7}}}, {"quantity": "the energy of the change from the bare film, against free HF and H2O at 0 K, in eV for each (O replaced by 2 F)", "methods_and_checks": ["Single points, in VASP unless another code is named, on r²SCAN+rVV10 structures that the learned potential PET-MAD searched, at 0 K with static nuclei. One-shot HSE06 is HSE06's energy and levels on r²SCAN+rVV10's orbitals, without self-consistency. It hasn't been checked against measurements. A search with twice the effort, from another seed, found a lower form, by over 0.02 J/m², in 3 of 34 films with an ending or moved ions that keep their phase. The largest gain was 0.09 J/m², or 8% of their mean surface energy. The records give the forms so found, but a film with no such start may have missed as much."], "members": [{"member": "monoclinic (P2₁/c), (001)", "note": "The bare film that its change counts from is only metastable, 0.45 J/m² over one that has left the phase, in r²SCAN+rVV10.", "r²SCAN+rVV10": -2.59, "r²SCAN": -2.509, "PBEsol": -2.271, "LDA": -2.584, "one-shot HSE06": -2.298, "HSE06": -2.3}, {"member": "polar orthorhombic (Pca2₁), (010)", "note": "A film that we count as having left this phase is 0.13 J/m² lower in r²SCAN+rVV10. Any faces with which it leaves its phase are passed over, so its faces needn't be those that it has at other thicknesses. It lies on another cut of the crystal than the one that breaks the fewest bonds, on which it ended higher or left its phase. Like films may lie on either cut, and a difference between them can be mainly due to that. The bare film that its change counts from lies on another cut of the crystal, so that change includes rearranging the film from one cut to the other. The bare film that its change counts from is only metastable, 0.45 J/m² over one that has left the phase, in r²SCAN+rVV10. It's so thin that its middle lacks one of the crystal's sorts of anion, so our marks don't show whether it keeps the crystal's polarisation, and no shift is given.", "r²SCAN+rVV10": -2.802, "r²SCAN": -2.72, "PBEsol": -2.382, "LDA": -2.692, "one-shot HSE06": -2.476, "HSE06": -2.475}, {"member": "tetragonal (P4₂/nmc), (001)", "note": "It has left its phase, as it was cut.", "r²SCAN+rVV10": -2.37, "r²SCAN": -2.271, "PBEsol": -2.035, "LDA": -2.417, "one-shot HSE06": -2.028, "HSE06": -2.03}, {"member": "tetragonal (P4₂/nmc), (110)", "note": "It has left its phase, as it was cut.", "r²SCAN+rVV10": -3.898, "r²SCAN": -3.814, "PBEsol": -3.509, "LDA": -3.898, "one-shot HSE06": -3.639, "HSE06": -3.635}], "agreement": {"margin": 0.03, "all methods": {"on_each_member's_sign": {"agree": 4, "disagree": 0}, "on_each_pair's_order": {"agree": 6, "disagree": 0}}, "r²SCAN against r²SCAN+rVV10": {"on_each_member's_sign": {"agree": 4, "disagree": 0}, "on_each_pair's_order": {"agree": 6, "disagree": 0}, "mean_difference": 0.0865, "mean_absolute_difference_as_percent_of_the_mean_size": 3.0, "mean_absolute_difference_in_changes_between_members_as_percent_of_their_mean_size": 1.2}, "PBEsol against r²SCAN+rVV10": {"on_each_member's_sign": {"agree": 4, "disagree": 0}, "on_each_pair's_order": {"agree": 6, "disagree": 0}, "mean_difference": 0.366, "mean_absolute_difference_as_percent_of_the_mean_size": 12.5, "mean_absolute_difference_in_changes_between_members_as_percent_of_their_mean_size": 7.4}, "LDA against r²SCAN+rVV10": {"on_each_member's_sign": {"agree": 4, "disagree": 0}, "on_each_pair's_order": {"agree": 6, "disagree": 0}, "mean_difference": 0.0172, "mean_absolute_difference_as_percent_of_the_mean_size": 1.4, "mean_absolute_difference_in_changes_between_members_as_percent_of_their_mean_size": 9.9}, "one-shot HSE06 against r²SCAN+rVV10": {"on_each_member's_sign": {"agree": 4, "disagree": 0}, "on_each_pair's_order": {"agree": 6, "disagree": 0}, "mean_difference": 0.305, "mean_absolute_difference_as_percent_of_the_mean_size": 10.5, "mean_absolute_difference_in_changes_between_members_as_percent_of_their_mean_size": 5.9}, "HSE06 against r²SCAN+rVV10": {"on_each_member's_sign": {"agree": 4, "disagree": 0}, "on_each_pair's_order": {"agree": 6, "disagree": 0}, "mean_difference": 0.305, "mean_absolute_difference_as_percent_of_the_mean_size": 10.5, "mean_absolute_difference_in_changes_between_members_as_percent_of_their_mean_size": 5.6}}}, {"quantity": "the mean surface stress, in N/m", "methods_and_checks": ["Single points, in VASP unless another code is named, on r²SCAN+rVV10 structures that the learned potential PET-MAD searched, at 0 K with static nuclei. One-shot HSE06 is HSE06's energy and levels on r²SCAN+rVV10's orbitals, without self-consistency. It hasn't been checked against measurements. A search with twice the effort, from another seed, found a lower form, by over 0.02 J/m², in 3 of 34 films with an ending or moved ions that keep their phase. The largest gain was 0.09 J/m², or 8% of their mean surface energy. The records give the forms so found, but a film with no such start may have missed as much."], "members": [{"member": "monoclinic (P2₁/c), (001)", "note": "The bare film that its change counts from is only metastable, 0.45 J/m² over one that has left the phase, in r²SCAN+rVV10.", "r²SCAN+rVV10": 0.26}, {"member": "polar orthorhombic (Pca2₁), (001)", "note": "It has left its phase, as it was cut."}, {"member": "polar orthorhombic (Pca2₁), (010)", "note": "A film that we count as having left this phase is 0.13 J/m² lower in r²SCAN+rVV10. Any faces with which it leaves its phase are passed over, so its faces needn't be those that it has at other thicknesses. It lies on another cut of the crystal than the one that breaks the fewest bonds, on which it ended higher or left its phase. Like films may lie on either cut, and a difference between them can be mainly due to that. The bare film that its change counts from lies on another cut of the crystal, so that change includes rearranging the film from one cut to the other. The bare film that its change counts from is only metastable, 0.45 J/m² over one that has left the phase, in r²SCAN+rVV10. It's so thin that its middle lacks one of the crystal's sorts of anion, so our marks don't show whether it keeps the crystal's polarisation, and no shift is given.", "r²SCAN+rVV10": 0.83}, {"member": "polar orthorhombic (Pca2₁), (100)", "note": "A film that we count as having left this phase is 0.23 J/m² lower in r²SCAN+rVV10. Any faces with which it leaves its phase are passed over, so its faces needn't be those that it has at other thicknesses. Its polar shift is only rough, and can be off by up to 40% of the crystal's. It's taken from its middle cations' bonded anions alone, as the film is too thin or too rearranged for their whole cages.", "r²SCAN+rVV10": 0.0}, {"member": "tetragonal (P4₂/nmc), (001)", "note": "It has left its phase, as it was cut."}, {"member": "tetragonal (P4₂/nmc), (110)", "note": "It has left its phase, as it was cut."}]}, {"quantity": "the vacuum's level beside the polarisation's negative face, over that beside its positive one, in eV", "methods_and_checks": ["Single points, in VASP unless another code is named, on r²SCAN+rVV10 structures that the learned potential PET-MAD searched, at 0 K with static nuclei. One-shot HSE06 is HSE06's energy and levels on r²SCAN+rVV10's orbitals, without self-consistency. It hasn't been checked against measurements. A search with twice the effort, from another seed, found a lower form, by over 0.02 J/m², in 3 of 34 films with an ending or moved ions that keep their phase. The largest gain was 0.09 J/m², or 8% of their mean surface energy. The records give the forms so found, but a film with no such start may have missed as much."], "members": [{"member": "polar orthorhombic (Pca2₁), (001)", "note": "It has left its phase, as it was cut.", "r²SCAN+rVV10": 0.0, "r²SCAN": 0.0, "PBEsol": 0.0, "LDA": 0.0}, {"member": "polar orthorhombic (Pca2₁), (100)", "note": "A film that we count as having left this phase is 0.23 J/m² lower in r²SCAN+rVV10. Any faces with which it leaves its phase are passed over, so its faces needn't be those that it has at other thicknesses. Its polar shift is only rough, and can be off by up to 40% of the crystal's. It's taken from its middle cations' bonded anions alone, as the film is too thin or too rearranged for their whole cages.", "r²SCAN+rVV10": -0.07, "r²SCAN": -0.07, "PBEsol": -0.07, "LDA": -0.06}], "agreement": {"margin": 0.05, "all methods": {"on_each_member's_sign": {"agree": 1, "disagree": 0, "too_close_to_tell": 1}, "on_each_pair's_order": {"agree": 1, "disagree": 0}}, "r²SCAN against r²SCAN+rVV10": {"on_each_member's_sign": {"agree": 1, "disagree": 0, "too_close_to_tell": 1}, "on_each_pair's_order": {"agree": 1, "disagree": 0}, "mean_difference": 0.0, "mean_absolute_difference_as_percent_of_the_mean_size": null, "mean_absolute_difference_in_changes_between_members_as_percent_of_their_mean_size": 0.0}, "PBEsol against r²SCAN+rVV10": {"on_each_member's_sign": {"agree": 1, "disagree": 0, "too_close_to_tell": 1}, "on_each_pair's_order": {"agree": 1, "disagree": 0}, "mean_difference": 0.0, "mean_absolute_difference_as_percent_of_the_mean_size": null, "mean_absolute_difference_in_changes_between_members_as_percent_of_their_mean_size": 0.0}, "LDA against r²SCAN+rVV10": {"on_each_member's_sign": {"agree": 1, "disagree": 0, "too_close_to_tell": 1}, "on_each_pair's_order": {"agree": 1, "disagree": 0}, "mean_difference": 0.005, "mean_absolute_difference_as_percent_of_the_mean_size": null, "mean_absolute_difference_in_changes_between_members_as_percent_of_their_mean_size": 14.3}}}]}